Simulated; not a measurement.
{"material": "amorphous Sb₃₄Ga₁₉Te₄₇", "family": "selector and phase-change alloys", "design": {"base": "Te", "second": "Sb", "second_percent": 34, "third": "Ga", "third_percent": 19, "fourth": null, "fourth_percent": 0}, "nominal_atomic_percent": {"Ga": 19.0, "Sb": 34.0, "Te": 47.0}, "method": "A learned potential (a NEP) cooled 6 melts of about 100 atoms (starting temperature 1200 K) at 0.7 K/ps, under 0.3 GPa, and another, PET-MAD, annealed them. r²SCAN+rVV10 then relaxed each glass's atoms and volume at 0 K. The melts were cooled under a load, which was chosen to bring six trial glasses near their measured densities. So fast a quench leaves more disorder than a real glass has, and the composition may really crystallise or unmix. The cells were relaxed in r²SCAN+rVV10 at one k-point, without spin, first by VASP and then more tightly by our DFT code, which moved a cell's atoms by up to 0.98 Å. The density, the neighbours, the spectrum and HSE06's levels are our DFT code's, of the cells as it left them. The moduli, the formation energy and any dielectric constant are VASP's, of the cells as VASP had left them. A cell counts as relaxed if no force is over 0.15 eV/Å. A learned potential proposes how the ions follow a strain or a field, and directions in which it slides are pinned. That can leave one cell's modulus a fifth too high. The moduli are Voigt's averages, an upper bound. Neighbours are counted within 0.4 Å of the sum of their covalent radii but not across four-membered rings, and their means are over the atoms. The mean bond length averages each kind of bond's median. The formation energy is from the elements' crystals and molecules, whose runs had their own cutoff and k-meshes, with no correction. The electrons' responses are plain r²SCAN's. The spectrum is our DFT code's, of independent electrons on a 2×2×2 mesh, with the empty bands raised by HSE06's shift. Tauc's line is fitted where α is 100,000 to 400,000 per cm. The index is at 1550 nm, from that spectrum alone. The index leaves out the defects' absorption, below the Tauc gap or under 0.25 eV in r²SCAN. From that cut up to the foot of the range of Tauc's fit, or to 0.2 eV above the cut if that is higher, ε₂ is capped by a curve of Tauc's form, (1 − cut/E)², which is scaled to meet the spectrum there, so that ε₂ falls to zero with no step. That shape is a choice. The index's standard error holds the cut and the cap still. A nearly gapless cell's index can be a fifth from the others'. In plain r²SCAN the mean gap of the cells is 0.52 eV at Γ, but 0.32 eV on the spectrum's mesh, so a gap at Γ can overstate a cell's band gap.", "check_against_measurements": {"summary": "Against measurements on chalcogenide films and glasses, this method's mean error, and its root-mean-square error in a change, were: density 3% low and 4% (32 cases, and 1 with no value); Young's modulus 14% low and 20% (32 cases); index 7% high and 11% (18 cases); dielectric constant κ 4% high and 24% (8 cases, and 2 with no value); Tauc gap 22% low and 29% (27 cases). Over amorphous materials of all sorts, they were 1% high and 2% for 50 bond lengths, and 1% high and 13% for 53 coordination numbers. Between like materials the Tauc gap did no better than predicting no change. There were too few cases to judge dielectric constant κ. No formation energy or thermal conductivity was compared. The check didn't have the cap on the spectrum, or our DFT code's relaxation, spectra and levels, so the errors with those are untested.", "properties": {"density": {"bar": "met", "least_change_taken_as_resolved": "10%"}, "Young's modulus": {"bar": "missed, with an error in a change of 20%, against a bar of 13% and 44% for predicting no change", "least_change_taken_as_resolved": "22%"}, "refractive index": {"bar": "missed, with an error in a change of 11%, against a bar of 3.5% and 22% for predicting no change", "least_change_taken_as_resolved": "13%"}, "mean bond length": {"bar": "missed, with an error in a change of 2.7% among films, against a bar of 2% and 22% for predicting no change", "least_change_taken_as_resolved": "4%"}, "mean coordination number": {"bar": "missed, with an error in a change of 13% (15% among films), against a bar of 10% and 69% for predicting no change", "least_change_taken_as_resolved": "17%"}}, "failed": {"Tauc gap, between like materials": "an error in a change of 29%, against a bar of 9% and 24% for predicting no change"}}, "density_g_per_cm3": {"mean": 5.726, "standard_error": 0.022, "cells": 6}, "youngs_modulus_gpa": null, "refractive_index": {"mean": 4.523, "standard_error": 0.075, "cells": 6}, "tauc_gap_ev": {"mean": 0.667, "standard_error": 0.036, "cells": 6}, "mean_coordination": {"mean": 2.98, "standard_error": 0.016, "cells": 6}, "mean_bond_length_angstrom": {"mean": 2.776, "standard_error": 0.003, "cells": 6}, "formation_energy_ev_per_atom": {"mean": -0.099, "standard_error": 0.002, "cells": 6}, "reuss_lower_bound_on_youngs_modulus_gpa": null, "neighbours": {"Ga": {"Ga": {"number": 0.053, "median_distance_angstrom": 2.451}, "Sb": {"number": 0.43, "median_distance_angstrom": 2.683}, "Te": {"number": 3.518, "median_distance_angstrom": 2.656}}, "Sb": {"Ga": {"number": 0.24, "median_distance_angstrom": 2.683}, "Sb": {"number": 1.598, "median_distance_angstrom": 2.912}, "Te": {"number": 1.343, "median_distance_angstrom": 2.891}}, "Te": {"Ga": {"number": 1.422, "median_distance_angstrom": 2.656}, "Sb": {"number": 0.972, "median_distance_angstrom": 2.891}, "Te": {"number": 0.028, "median_distance_angstrom": 2.841}}}, "spectrum": {"note": "Near and below the gap it includes the defect states that so fast a quench leaves. There one cell's transition can dominate, and so coarse a mesh can exaggerate it.", "photon_energy_ev": [0.2, 0.7, 1.2, 1.7, 2.2, 2.7, 3.2, 3.7], "epsilon_2": [0.0, 3.067, 7.888, 13.725, 16.955, 17.896, 17.121, 14.81]}, "each_cells_hse06_gap_between_levels_at_gamma_ev": [0.596, 0.878, 0.441, 0.888, 0.906, 0.731], "hse06_shift_of_the_spectrum_ev": 0.269, "each_cells_refractive_index": [4.792, 4.46, 4.676, 4.29, 4.41, 4.493], "notes_on_the_results": {"why_null": "Values of youngs_modulus_gpa and reuss_lower_bound_on_youngs_modulus_gpa that aren't known to be sound are left out.", "remarks": ["Cell 1 gave no response to a field. As VASP had left it, its Born charges missed their sum rule by over 0.1 e an atom, as a stalled run's can, and it is left out.", "Cell 2 gave no response to a field. The electrons didn't reach self-consistency.", "Cell 3 gave no response to a field. As VASP had left it, its gap in r²SCAN is under 0.25 eV, which is too narrow for a finite field.", "Cell 4 gave no response to a field. As VASP had left it, its gap in r²SCAN is under 0.25 eV on the spectrum's finer mesh, which is too narrow for a finite field, and its response is left out.", "HSE06's highest filled and lowest empty levels at Γ may be a defect's.", "HSE06's shift is how much further apart it puts the six levels on each side of the gap, on average, than r²SCAN does.", "Tauc's line is fitted to the cells' mean r²SCAN spectrum of independent electrons, raised by HSE06's shift, where α is 100,000 to 400,000 cm⁻¹.", "The cells that have a spectrum have a mean density of 5.726 g/cm³.", "These cells' mean spectrum absorbs at the index's wavelength (α is about 30,000 cm⁻¹, before any cap), so that figure is the real part.", "The index depends on the place and the shape of its cut. With a linear ramp from 0.2 eV below the cut to 0.2 eV above it, in place of the cap, it would be 4.568."]}, "run_times": ["melt and quench on a learned NEP in LAMMPS, and an anneal on PET-MAD-S 1.6, 6 runs (98 to 102 atoms): 1,170 to 1,525 s each on 4 vCPUs (AMD EPYC).", "r²SCAN+rVV10 relaxation in our DFT code, 6 runs (98 to 102 atoms): 52 to 216 s each on 8 vCPUs (AMD EPYC, Intel Xeon).", "r²SCAN optical spectrum and HSE06 levels in our DFT code, 6 runs (98 to 102 atoms): 132 to 276 s each on 16 vCPUs (AMD EPYC, Intel Xeon)."]}